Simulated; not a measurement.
{"material": "amorphous H₅₀Si₅₀ at 1.932 g/cm³", "family": "covalent amorphous films", "design": {"base": "Si", "second": "H", "second_percent": 50, "third": null, "third_percent": 0, "fourth": null, "fourth_percent": 0, "packing": 96}, "nominal_atomic_percent": {"H": 50.0, "Si": 50.0}, "method": "One cell of this glass, which learned potentials quenched from the melt and DFT then relaxed. One cell's values scatter about the glass's. Springs hindered gas molecules from forming while it was hot, and where there is Si they also hinder any O from bonding to C or H. The density is an input. So fast a quench leaves far more dangling bonds than a real film has, and the composition may really crystallise or unmix. VASP then calculated the cells in r²SCAN+rVV10 at one k-point, without spin. A cell counts as relaxed if no force is over 0.15 eV/Å. A learned potential proposes how the ions follow a strain or a field, and directions in which it slides are pinned. That can leave one cell's modulus a fifth too high. The moduli are Voigt's averages, an upper bound. Neighbours are counted within 0.4 Å of the sum of their covalent radii but not across four-membered rings, and their means are over the atoms other than hydrogen. The mean bond length averages each kind of bond's median, and leaves out bonds to hydrogen. The formation energy is from the elements' crystals and molecules, whose runs had their own cutoff and k-meshes, with no correction. The electrons' responses are plain r²SCAN's. The spectrum is of independent electrons on a finer mesh, with the empty bands raised by HSE06's shift. The index is at 633 nm, from ε∞ in a finite field, with that spectrum's dispersion. A defect's absorption can pull a cell's index below √ε∞.", "check_against_measurements": {"summary": "Against measurements on deposited films, at their measured densities, this method's mean error, and its root-mean-square error in a change, were: Young's modulus 15% high and 31% (9 cases, and 4 with no value); index 31% high and 76% (10 cases, and 7 with no value); dielectric constant κ 4% low and 23% (13 cases, and 1 with no value). Over amorphous materials of all sorts, they were 1% high and 2% for 50 bond lengths, and 1% high and 13% for 53 coordination numbers. The index did no better than predicting no change. No formation energy or thermal conductivity was compared.", "properties": {"Young's modulus": {"bar": "missed, with an error in a change of 31%, against a bar of 22% and 143% for predicting no change", "least_change_taken_as_resolved": "37%"}, "dielectric constant κ": {"bar": "missed, with an error in a change of 23%, against a bar of 15% and 40% for predicting no change", "least_change_taken_as_resolved": "27%"}, "mean bond length": {"bar": "missed, with an error in a change of 2.7% among films, against a bar of 2% and 22% for predicting no change", "least_change_taken_as_resolved": "4%"}, "mean coordination number": {"bar": "missed, with an error in a change of 13% (15% among films), against a bar of 10% and 69% for predicting no change", "least_change_taken_as_resolved": "17%"}}, "failed": {"refractive index": "an error in a change of 76%, against a bar of 3.5% and 18% for predicting no change"}}, "atoms_in_the_cell": {"H": 76, "Si": 76}, "density_g_per_cm3": 1.932, "youngs_modulus_gpa": 62.543, "mean_coordination": 3.974, "mean_bond_length_angstrom": 2.323, "formation_energy_ev_per_atom": 0.178, "pressure_gpa": 4.579, "static_dielectric_constant": 9.724, "refractive_index": 3.101, "bulk_modulus_gpa": 49.182, "shear_modulus_gpa": 24.278, "electronic_dielectric_constant": 8.128, "hse06_gap_between_levels_at_gamma_ev": 0.632, "failures": [], "structure_from_the_learned_potential": {"cubic_cell_side_angstrom": 12.386, "positions_angstrom": {"H": [[7.03, 4.924, 2.91], [10.789, 7.09, 11.751], [9.816, 4.225, 2.714], [12.021, 11.23, 7.998], [10.241, 6.897, 8.155], [11.464, 5.89, 7.082], [9.256, 2.66, 10.469], [10.173, 6.646, 5.006], [7.48, 6.142, 5.179], [4.985, 6.086, 12.211], [6.576, 2.7, 10.224], [8.719, 9.485, 7.809], [0.189, 4.602, 12.341], [4.375, 7.744, 1.302], [2.37, 10.087, 4.87], [10.751, 10.697, 3.847], [6.575, 8.412, 5.076], [4.244, 4.065, 0.644], [12.063, 6.108, 9.092], [5.473, 7.837, 7.535], [7.744, 9.749, 9.97], [9.151, 2.147, 8.329], [0.909, 2.855, 5.025], [8.999, 4.561, 4.858], [9.168, 9.571, 11.657], [1.472, 4.899, 3.635], [6.705, 9.953, 6.793], [6.789, 11.127, 11.128], [4.452, 8.926, 6.006], [10.081, 9.055, 5.734], [2.522, 3.656, 12.132], [11.961, 3.467, 3.508], [3.001, 7.546, 4.759], [5.791, 1.523, 1.41], [7.626, 11.62, 8.224], [9.48, 9.245, 2.522], [5.038, 2.218, 3.845], [11.199, 3.86, 8.205], [0.983, 2.814, 1.827], [8.175, 0.685, 10.985], [6.132, 4.369, 4.727], [5.476, 6.449, 3.979], [3.403, 5.651, 4.662], [7.869, 7.963, 11.491], [9.056, 1.293, 3.634], [7.664, 2.356, 0.125], [8.806, 5.359, 7.053], [8.852, 6.96, 3.105], [4.718, 8.571, 3.669], [11.088, 8.166, 9.958], [8.135, 9.826, 5.315], [11.854, 8.01, 6.962], [0.081, 6.087, 5.179], [8.1, 12.337, 0.97], [9.945, 11.782, 8.89], [6.968, 5.214, 0.243], [8.977, 7.637, 6.274], [1.427, 6.884, 7.544], [10.656, 4.738, 10.772], [3.61, 6.746, 6.617], [1.676, 4.884, 8.68], [6.281, 0.46, 9.583], [8.565, 4.621, 9.662], [6.201, 9.552, 2.58], [2.402, 6.011, 0.008], [4.774, 2.439, 11.891], [11.937, 1.631, 5.828], [6.185, 8.453, 10.925], [5.777, 5.374, 6.816], [11.445, 1.265, 7.943], [6.823, 0.989, 2.996], [10.333, 2.677, 4.549], [6.593, 11.393, 1.189], [6.397, 5.468, 10.779], [9.506, 11.526, 7.099], [7.422, 2.908, 4.269]], "Si": [[0.676, 5.235, 9.737], [8.614, 2.116, 6.945], [3.553, 12.042, 10.127], [3.649, 2.72, 3.601], [5.294, 1.173, 0.07], [0.505, 10.3, 2.409], [6.366, 11.123, 7.633], [9.254, 0.092, 5.984], [6.31, 2.326, 7.058], [3.294, 4.317, 5.286], [0.065, 8.496, 3.868], [9.545, 12.04, 1.166], [8.541, 2.984, 1.16], [0.342, 1.417, 8.676], [11.546, 9.032, 5.932], [5.725, 5.614, 2.793], [5.68, 5.431, 9.49], [2.935, 9.574, 7.908], [1.989, 5.654, 2.45], [11.243, 4.584, 2.866], [9.547, 10.655, 2.989], [2.536, 0.723, 3.853], [7.421, 8.212, 0.493], [3.501, 1.987, 9.479], [1.946, 6.641, 11.132], [6.115, 9.994, 1.16], [11.557, 4.441, 6.881], [5.555, 6.892, 0.921], [2.207, 1.972, 7.538], [4.76, 8.707, 10.638], [5.595, 3.059, 9.162], [3.565, 12.016, 0.198], [6.633, 7.159, 8.166], [0.449, 12.102, 10.228], [8.055, 6.512, 6.485], [10.544, 12.105, 10.204], [11.399, 6.457, 4.203], [2.16, 10.782, 6.179], [3.912, 4.375, 2.049], [9.346, 5.423, 10.649], [10.471, 1.944, 10.923], [7.857, 2.031, 3.171], [11.46, 0.358, 5.247], [3.794, 6.75, 9.791], [4.753, 10.405, 9.067], [3.876, 9.68, 0.265], [0.057, 5.47, 1.153], [5.337, 9.194, 4.852], [2.782, 9.689, 2.368], [10.207, 10.605, 11.886], [1.64, 8.943, 11.588], [3.96, 11.666, 2.739], [2.229, 7.743, 3.518], [2.838, 7.291, 7.75], [5.384, 0.333, 6.26], [11.207, 7.403, 0.758], [0.23, 1.564, 1.551], [1.451, 0.584, 12.213], [10.46, 1.755, 0.818], [3.109, 0.451, 6.088], [2.051, 2.58, 11.23], [9.073, 7.063, 1.639], [12.323, 11.067, 6.556], [6.774, 0.215, 10.954], [8.007, 11.112, 4.581], [1.299, 3.651, 6.22], [12.087, 9.515, 0.367], [0.03, 3.076, 10.252], [5.728, 11.449, 4.316], [1.825, 10.363, 9.778], [8.147, 8.754, 8.968], [8.447, 5.177, 0.425], [9.811, 3.576, 5.596], [0.343, 0.106, 3.31], [5.454, 4.167, 6.023], [9.903, 7.395, 9.507]]}}, "structure_relaxed_by_dft": {"cubic_cell_side_angstrom": 12.386, "positions_angstrom": {"H": [[7.005, 4.858, 2.868], [10.77, 7.102, 11.759], [9.808, 4.234, 2.703], [11.954, 11.251, 8.041], [10.219, 6.781, 8.18], [11.47, 5.964, 7.01], [9.284, 2.711, 10.442], [10.134, 6.702, 4.913], [7.446, 6.168, 5.15], [4.985, 6.078, 12.172], [6.595, 2.709, 10.207], [8.746, 9.43, 7.746], [0.192, 4.624, 12.336], [4.378, 7.719, 1.299], [2.311, 10.114, 4.905], [10.732, 10.61, 3.625], [6.562, 8.438, 5.259], [4.247, 4.07, 0.638], [12.182, 6.129, 9.017], [5.472, 7.916, 7.596], [7.794, 9.763, 9.924], [9.128, 2.091, 8.343], [0.901, 2.844, 5.042], [9.033, 4.561, 4.883], [9.202, 9.537, 11.629], [1.444, 4.888, 3.652], [6.787, 9.99, 6.796], [6.959, 11.154, 11.136], [4.369, 9.02, 6.03], [10.056, 9.024, 5.726], [2.532, 3.64, 12.199], [11.973, 3.494, 3.52], [3.022, 7.499, 4.805], [5.819, 1.388, 1.477], [7.611, 11.711, 8.255], [9.237, 9.318, 2.366], [5.015, 2.173, 3.883], [11.213, 3.96, 8.246], [0.975, 2.822, 1.831], [8.144, 0.843, 10.773], [6.115, 4.346, 4.718], [5.487, 6.445, 3.965], [3.419, 5.637, 4.63], [7.883, 7.932, 11.431], [9.125, 1.313, 3.638], [7.661, 2.336, 0.175], [8.62, 5.232, 7.073], [8.756, 6.956, 3.095], [4.773, 8.523, 3.728], [11.163, 8.1, 9.931], [8.163, 9.813, 5.275], [11.839, 7.994, 7.007], [0.065, 6.119, 5.136], [8.069, 0.015, 0.761], [9.944, 11.818, 8.855], [6.938, 5.151, 0.21], [9.062, 7.484, 6.319], [1.452, 6.874, 7.523], [10.676, 4.737, 10.797], [3.673, 6.743, 6.617], [1.805, 4.858, 8.776], [6.1, 0.434, 9.65], [8.574, 4.616, 9.637], [6.212, 9.463, 2.576], [2.417, 6.055, 0.053], [4.831, 2.408, 11.947], [11.993, 1.585, 5.846], [6.211, 8.459, 10.848], [5.8, 5.374, 6.825], [11.428, 1.347, 7.95], [6.881, 1.032, 2.989], [10.404, 2.679, 4.599], [6.639, 11.349, 1.248], [6.425, 5.466, 10.771], [9.499, 11.503, 7.103], [7.477, 2.917, 4.334]], "Si": [[0.734, 5.258, 9.754], [8.604, 2.114, 6.948], [3.537, 12.046, 10.126], [3.639, 2.711, 3.609], [5.327, 1.12, 0.111], [0.54, 10.295, 2.44], [6.389, 11.136, 7.639], [9.25, 0.077, 5.988], [6.291, 2.317, 7.036], [3.287, 4.322, 5.288], [0.103, 8.515, 3.918], [9.486, 12.067, 1.072], [8.562, 2.994, 1.18], [0.335, 1.473, 8.679], [11.518, 9.011, 5.971], [5.72, 5.598, 2.777], [5.683, 5.446, 9.49], [2.938, 9.569, 7.906], [1.978, 5.651, 2.476], [11.24, 4.587, 2.849], [9.442, 10.695, 2.896], [2.504, 0.733, 3.889], [7.41, 8.185, 0.427], [3.499, 2.007, 9.498], [1.976, 6.676, 11.166], [6.145, 9.957, 1.166], [11.566, 4.503, 6.904], [5.55, 6.874, 0.894], [2.198, 2.018, 7.548], [4.779, 8.734, 10.628], [5.596, 3.064, 9.153], [3.543, 11.994, 0.208], [6.633, 7.183, 8.169], [0.442, 12.139, 10.21], [8.014, 6.461, 6.482], [10.527, 12.124, 10.183], [11.384, 6.489, 4.157], [2.104, 10.789, 6.222], [3.897, 4.36, 2.046], [9.354, 5.398, 10.646], [10.488, 1.978, 10.908], [7.918, 2.067, 3.211], [11.451, 0.34, 5.264], [3.81, 6.782, 9.796], [4.751, 10.421, 9.039], [3.918, 9.683, 0.249], [0.061, 5.489, 1.15], [5.33, 9.192, 4.915], [2.807, 9.647, 2.376], [10.211, 10.601, 11.852], [1.579, 8.987, 11.574], [3.894, 11.634, 2.793], [2.257, 7.729, 3.561], [2.865, 7.28, 7.737], [5.351, 0.316, 6.268], [11.165, 7.4, 0.78], [0.224, 1.564, 1.558], [1.445, 0.565, 12.225], [10.462, 1.755, 0.8], [3.068, 0.451, 6.13], [2.066, 2.577, 11.276], [9.02, 7.056, 1.635], [12.268, 11.055, 6.604], [6.805, 0.236, 10.942], [7.994, 11.118, 4.576], [1.287, 3.685, 6.216], [12.062, 9.518, 0.416], [0.064, 3.111, 10.281], [5.714, 11.44, 4.324], [1.764, 10.349, 9.761], [8.203, 8.734, 8.948], [8.421, 5.164, 0.403], [9.845, 3.577, 5.63], [0.324, 0.095, 3.322], [5.443, 4.177, 6.026], [9.938, 7.359, 9.519]]}}, "run_times": ["melt and quenches on learned NEPs in LAMMPS, and an anneal on PET-MAD-S 1.6, 6 runs (152 atoms): 6,860 to 9,334 s each on 4 vCPUs (AMD EPYC).", "r²SCAN+rVV10 relaxation in VASP, 6 runs (152 atoms): 348 to 968 s each on 16 vCPUs (AMD EPYC, Intel Xeon).", "r²SCAN response to a field in VASP, 4 runs (152 atoms): 1,072 to 1,375 s each on 16 vCPUs (AMD EPYC).", "r²SCAN+rVV10 force constants in VASP, 4 runs (152 atoms): 398 to 663 s each on 16 vCPUs (AMD EPYC, Intel Xeon).", "r²SCAN+rVV10 elastic constants in VASP, 6 runs (152 atoms): 464 to 1,083 s each on 16 vCPUs (AMD EPYC, Intel Xeon).", "HSE06 levels in VASP, 4 runs (152 atoms): 40 to 1,863 s each on 16 vCPUs (AMD EPYC, Intel Xeon).", "r²SCAN optical spectrum in VASP, 4 runs (152 atoms): 313 to 426 s each on 16 vCPUs (AMD EPYC, Intel Xeon)."]}